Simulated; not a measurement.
{"material": "HfO2 with In on 18.8% of the cation sites and compensating vacancies on 4.69% of the O sites, stress-free", "series": ["HfO2 with 6 X on cation sites and 3 anion vacancies, in a cell of 32 formula units, stress-free: the element X changes", "HfO2 with 2n In on cation sites and n anion vacancies, in a cell of 32 formula units, stress-free: the number n changes"], "method": "Plane-wave PAW DFT in our DFT code, with static nuclei, in a neutral periodic cell of 32 formula units, Hf26In6O61. Structures were searched with the learned potential PET-MAD, which also proposed the steps, and relaxed on r²SCAN+rVV10's forces at the k-point (¼, ¼, ¼). Values in r²SCAN, PBEsol and LDA are each relaxed again in that functional, on its own lattice, and HSE06's are single points on the r²SCAN+rVV10 structures. Energies, gaps and charges are taken on four k-points that include Γ, after a search for lower electronic states, which also tries spin in the main method, and in the others if the gap is narrow. A gap is between the last filled and the first empty level there, a defect's included. The smooth cutoff is centred at 570 eV, or 510 eV in HSE06. The cell's edges are free and its angles held, but for the monoclinic phase's own. The polar phase's long axis is a, its polar and spacer layers alternate along b, and its polar axis is c. Space groups are those of the pure oxides. Each phase was tested for a plateau by relaxing its atoms further, towards 0.001 eV/Å, and then its cell if they moved, and any fall of over 0.5 meV per formula unit was kept. The cations are in one fixed quasi-random arrangement. Coordinations are Hoppe's effective ones, with their weighted bond lengths. PET-MAD tried each compensating vacancy or guest anion on each site in turn, separately in each stress-free phase. With several such vacancies that reaches only a few of their arrangements, so a phase's lowest one may lie several to tens of meV per formula unit under the one that is given. The search for the tetragonal phase leans against forms in which Hf and Zr lose their eighth bond, and of two searches for a sevenfold phase, one that keeps it whole is preferred to one that half collapses. Two cells' levels are lined up by the mean electrostatic potential at their O atoms. There is no vibrational, surface or interface energy.", "known_errors": ["The checks against measurements give mean differences, for r²SCAN+rVV10 unless another method is named. Our marks were set beforehand. A value's is in brackets, and changes between compositions or stresses have to be within 50% of their size, with 80% going the right way.", "The polar phase's lattice constants, against measured ones of HfO2 with Ce, Y or Zr and of ZrO2: 0.6% off on 16 values (mark 1%). This met our marks.", "The HSE06 gap, against a film of Hf0.5Zr0.5O2: 6% too high on 1 value (mark 10%). This met our marks.", "The tetragonal phase's energy over the monoclinic's at 0 K, against the heats of that change in hot HfO2 and ZrO2: 28% too high on 2 values (mark 30%); the change is 98% off. This missed our marks.", "Whether the dopants with which one lab found a high remanent polarisation (Y, La, Sr, Ba, Nd, Sm and Er) favour polar over monoclinic HfO2, at 6.25%, more than those with a low one (Al, Ga, In, Mg, Co and Ni): 42 of 42 pairs go the right way. This met our marks. The order within either group wasn't tested.", "Which way HfO2's phases move with more Y, Sr, Ba, Mg or Ce, against experiment: 5 of 6 go the right way. This met our marks. The wrong one is Mg's.", "Other dopants weren't checked, nor the effects of vacancies or strain.", "VASP's r²SCAN+rVV10 differs by 6% on 23 energies (of 36 meV per formula unit on average).", "In undoped crystals, on 33 energies (of 47 meV per formula unit on average), the differences from the RPA are 6% for r²SCAN+rVV10, 33% for r²SCAN, 13% for PBEsol, 35% for LDA and 50% for HSE06.", "A doped cell's stress-free phases are searched twice, the second time harder. So a lower form may remain.", "Another quasi-random arrangement of the dopants changed 84 energies between phases by 24% on average, and 28 meV per formula unit at most."], "doubts": ["Some of these results are doubtful; see the notes after them."], "energy_over_the_polar_phase_meV_per_formula_unit": {"monoclinic (P2₁/c)": {"r²SCAN+rVV10": -35.7, "r²SCAN": -52.8, "PBEsol": -49.8, "LDA": -37.2, "HSE06": -64.4, "methods_agree_on_the_sign": "yes"}, "antipolar orthorhombic (Pbca)": {"r²SCAN+rVV10": -5.6, "r²SCAN": -3.1, "PBEsol": -2.7, "LDA": -2.5, "HSE06": 0.7, "methods_agree_on_the_sign": "too close to tell"}, "tetragonal (P4₂/nmc)": {"r²SCAN+rVV10": -24.2, "r²SCAN": -18.9, "PBEsol": -21.1, "LDA": -28.2, "HSE06": -18.9, "methods_agree_on_the_sign": "yes"}, "non-polar orthorhombic (Pbcn)": {"r²SCAN+rVV10": 106.5, "r²SCAN": 65.4, "PBEsol": 93.7, "HSE06": 43.8, "methods_agree_on_the_sign": "yes among these, but there is no value in LDA"}}, "lowest_of_these": {"r²SCAN+rVV10": "monoclinic", "r²SCAN": "monoclinic", "PBEsol": "monoclinic", "LDA": "monoclinic", "HSE06": "monoclinic"}, "r²SCAN+rVV10_over_the_polar_phase_in_two_other_quasi_random_arrangements_searched_once_meV_per_formula_unit": [{"monoclinic": -30.8, "antipolar": -18.5, "tetragonal": -16.8, "Pbcn": 88.9}, {"monoclinic": -27.4, "antipolar": -24.9, "tetragonal": -31.2}], "changes": {"from": "HfO2, stress-free", "the monoclinic (P2₁/c) phase's energy over the polar phase's, in meV per formula unit": {"r²SCAN+rVV10": 8.5, "r²SCAN": 8.9, "PBEsol": 11.0, "LDA": 12.4, "HSE06": 4.9, "methods_agree_on_the_sign": "yes"}, "the antipolar orthorhombic (Pbca) phase's energy over the polar phase's, in meV per formula unit": {"r²SCAN+rVV10": 14.2, "r²SCAN": 12.9, "PBEsol": 14.0, "LDA": 16.1, "HSE06": 14.1, "methods_agree_on_the_sign": "yes"}, "the tetragonal (P4₂/nmc) phase's energy over the polar phase's, in meV per formula unit": {"r²SCAN+rVV10": -105.5, "r²SCAN": -101.6, "PBEsol": -96.4, "LDA": -96.5, "HSE06": -96.1, "methods_agree_on_the_sign": "yes"}, "the non-polar orthorhombic (Pbcn) phase's energy over the polar phase's, in meV per formula unit": {"r²SCAN+rVV10": 40.6, "r²SCAN": 45.0, "PBEsol": 31.1, "HSE06": 47.9, "methods_agree_on_the_sign": "yes among these, but there is no value in LDA"}, "the polar phase's gap, in eV": {"r²SCAN+rVV10": -1.58, "r²SCAN": -1.54, "PBEsol": -1.55, "LDA": -1.5, "HSE06": -1.66, "methods_agree_on_the_sign": "yes"}, "the polar phase's last filled and first empty levels, in eV": {"HSE06": [0.12, -1.55]}}, "phases": {"polar orthorhombic (Pca2₁)": {"search": "PET-MAD relaxed 243 starts, of which 215 kept this phase, and r²SCAN+rVV10 refined 18.", "r²SCAN+rVV10": {"a_b_c_A": [5.199, 5.059, 5.09], "volume_per_cation_site_A3": 33.46, "by_element": {"In": {"coordination": 6.0, "bond_A": 2.183, "bader_charge_e": 2.0}, "Hf": {"coordination": 6.5, "bond_A": 2.124, "bader_charge_e": 2.73}, "O": {"coordination": 3.4, "bond_A": 2.133, "bader_charge_e": -1.36}}, "mean_anion_shifts_from_fluorite_A": {"tetragonal_along_a": 0.284, "polar_along_c": 0.215, "antipolar_along_c": 0.212}, "rms_shift_from_the_pure_phase_A": 0.22}, "r²SCAN": {"a_b_c_A": [5.217, 5.071, 5.104]}, "PBEsol": {"a_b_c_A": [5.202, 5.061, 5.091]}, "LDA": {"a_b_c_A": [5.15, 5.019, 5.047]}, "gap_eV": {"r²SCAN+rVV10": 3.4, "r²SCAN": 3.44, "PBEsol": 2.83, "LDA": 2.87, "HSE06": 4.48}, "lowest_sites_found": [{"what": "anion vacancy", "bonded_sites": ["Hf", "In", "In"], "nearest_dopant_A": 2.0, "nearest_vacancy_A": 3.0}, {"what": "anion vacancy", "bonded_sites": ["Hf", "Hf", "Hf"], "nearest_dopant_A": 3.5, "nearest_vacancy_A": 5.1}, {"what": "anion vacancy", "bonded_sites": ["Hf", "In", "In"], "nearest_dopant_A": 2.0, "nearest_vacancy_A": 3.0}]}, "monoclinic (P2₁/c)": {"search": "PET-MAD relaxed 211 starts, of which 210 kept this phase, and r²SCAN+rVV10 refined 16.", "r²SCAN+rVV10": {"a_b_c_A": [5.292, 5.142, 5.163], "angles_deg": [90.0, 90.0, 99.0], "volume_per_cation_site_A3": 34.69, "by_element": {"In": {"coordination": 5.8, "bond_A": 2.158, "bader_charge_e": 2.0}, "Hf": {"coordination": 6.5, "bond_A": 2.119, "bader_charge_e": 2.72}, "O": {"coordination": 3.4, "bond_A": 2.126, "bader_charge_e": -1.35}}}, "r²SCAN": {"a_b_c_A": [5.313, 5.161, 5.172], "angles_deg": [90.0, 90.0, 99.2]}, "PBEsol": {"a_b_c_A": [5.299, 5.148, 5.165], "angles_deg": [90.0, 90.0, 99.3]}, "LDA": {"a_b_c_A": [5.249, 5.101, 5.123], "angles_deg": [90.0, 90.0, 99.3]}, "gap_eV": {"r²SCAN+rVV10": 3.94, "r²SCAN": 3.97, "PBEsol": 3.38, "LDA": 3.43, "HSE06": 5.04}, "last_filled_and_first_empty_levels'_shifts_from_the_polar_phase_eV": {"HSE06": [-0.11, 0.46]}, "lowest_sites_found": [{"what": "anion vacancy", "bonded_sites": ["Hf", "Hf", "In"], "nearest_dopant_A": 2.1, "nearest_vacancy_A": 4.0}, {"what": "anion vacancy", "bonded_sites": ["Hf", "In", "In"], "nearest_dopant_A": 2.1, "nearest_vacancy_A": 4.0}, {"what": "anion vacancy", "bonded_sites": ["Hf", "Hf", "In"], "nearest_dopant_A": 2.1, "nearest_vacancy_A": 5.6}]}, "antipolar orthorhombic (Pbca)": {"search": "PET-MAD relaxed 211 starts, of which 209 kept this phase, and r²SCAN+rVV10 refined 18.", "r²SCAN+rVV10": {"a_b_c_A": [5.21, 5.043, 5.073], "volume_per_cation_site_A3": 33.32, "by_element": {"In": {"coordination": 6.0, "bond_A": 2.181, "bader_charge_e": 1.99}, "Hf": {"coordination": 6.6, "bond_A": 2.124, "bader_charge_e": 2.72}, "O": {"coordination": 3.4, "bond_A": 2.133, "bader_charge_e": -1.36}}}, "r²SCAN": {"a_b_c_A": [5.222, 5.057, 5.087]}, "PBEsol": {"a_b_c_A": [5.212, 5.044, 5.074]}, "LDA": {"a_b_c_A": [5.168, 5.001, 5.029]}, "gap_eV": {"r²SCAN+rVV10": 3.45, "r²SCAN": 3.49, "PBEsol": 2.9, "LDA": 2.95, "HSE06": 4.5}, "last_filled_and_first_empty_levels'_shifts_from_the_polar_phase_eV": {"HSE06": [-0.06, -0.03]}, "lowest_sites_found": [{"what": "anion vacancy", "bonded_sites": ["Hf", "Hf", "In"], "nearest_dopant_A": 2.2, "nearest_vacancy_A": 3.0}, {"what": "anion vacancy", "bonded_sites": ["Hf", "In", "In"], "nearest_dopant_A": 2.0, "nearest_vacancy_A": 3.0}, {"what": "anion vacancy", "bonded_sites": ["Hf", "Hf", "In", "In"], "nearest_dopant_A": 2.2, "nearest_vacancy_A": 4.8}]}, "tetragonal (P4₂/nmc)": {"search": "PET-MAD relaxed 259 starts, of which 209 kept this phase, and r²SCAN+rVV10 refined 18.", "r²SCAN+rVV10": {"a_b_c_A": [5.105, 5.083, 5.1], "volume_per_cation_site_A3": 33.09, "by_element": {"In": {"coordination": 6.3, "bond_A": 2.201, "bader_charge_e": 2.0}, "Hf": {"coordination": 6.8, "bond_A": 2.137, "bader_charge_e": 2.73}, "O": {"coordination": 3.5, "bond_A": 2.149, "bader_charge_e": -1.36}}, "rms_shift_from_the_pure_phase_A": 0.39, "share_of_Hf_and_Zr_with_eight_bonds_of_those_that_vacancies_allow": 0.43}, "r²SCAN": {"a_b_c_A": [5.12, 5.095, 5.112]}, "PBEsol": {"a_b_c_A": [5.108, 5.083, 5.101]}, "LDA": {"a_b_c_A": [5.061, 5.039, 5.057]}, "gap_eV": {"r²SCAN+rVV10": 3.57, "r²SCAN": 3.6, "PBEsol": 2.96, "LDA": 3.01, "HSE06": 4.61}, "last_filled_and_first_empty_levels'_shifts_from_the_polar_phase_eV": {"HSE06": [-0.06, 0.08]}, "lowest_sites_found": [{"what": "anion vacancy", "bonded_sites": ["Hf", "Hf", "In", "In"], "nearest_dopant_A": 2.1, "nearest_vacancy_A": 3.3}, {"what": "anion vacancy", "bonded_sites": ["Hf", "Hf", "Hf", "Hf"], "nearest_dopant_A": 4.0, "nearest_vacancy_A": 5.7}, {"what": "anion vacancy", "bonded_sites": ["Hf", "In", "In", "In"], "nearest_dopant_A": 2.1, "nearest_vacancy_A": 3.3}]}, "non-polar orthorhombic (Pbcn)": {"search": "PET-MAD relaxed 227 starts, of which 214 kept this phase, and r²SCAN+rVV10 refined 18.", "r²SCAN+rVV10": {"a_b_c_A": [5.63, 4.962, 5.217], "volume_per_cation_site_A3": 36.44, "by_element": {"In": {"coordination": 5.1, "bond_A": 2.115, "bader_charge_e": 1.97}, "Hf": {"coordination": 5.7, "bond_A": 2.076, "bader_charge_e": 2.73}, "O": {"coordination": 2.9, "bond_A": 2.083, "bader_charge_e": -1.36}}}, "r²SCAN": {"a_b_c_A": [5.724, 4.931, 5.26]}, "PBEsol": {"a_b_c_A": [5.666, 4.95, 5.228]}, "gap_eV": {"r²SCAN+rVV10": 3.33, "r²SCAN": 3.4, "PBEsol": 2.93, "HSE06": 4.46}, "last_filled_and_first_empty_levels'_shifts_from_the_polar_phase_eV": {"HSE06": [-0.3, -0.32]}, "lowest_sites_found": [{"what": "anion vacancy", "bonded_sites": ["Hf", "In", "In"], "nearest_dopant_A": 2.0, "nearest_vacancy_A": 5.3}, {"what": "anion vacancy", "bonded_sites": ["Hf", "In", "In"], "nearest_dopant_A": 2.0, "nearest_vacancy_A": 5.2}, {"what": "anion vacancy", "bonded_sites": ["Hf", "Hf", "In"], "nearest_dopant_A": 2.0, "nearest_vacancy_A": 5.2}]}}, "r²SCAN+rVV10_structure_of_the_polar_phase": {"cell_A": [[10.397, 0.0, 0.0], [0.0, 10.118, 0.0], [0.0, 0.0, 10.18]], "fractional_positions": {"In": "0.0164 0.0011 0.0022; 0.2441 0.5131 0.2473; 0.4991 0.2434 0.2508; 0.5187 0.5160 0.5110; 0.4889 0.7456 0.7509; 0.7516 0.5037 0.2613", "Hf": "0.0069 0.0042 0.5035; 0.9791 0.2473 0.2462; 0.9789 0.2402 0.7519; 0.0172 0.5071 0.9999; 0.0209 0.5144 0.4944; 0.9919 0.7436 0.2426; 0.9805 0.7425 0.7510; 0.2320 0.0345 0.2689; 0.2324 0.0026 0.7483; 0.2661 0.2369 0.9931; 0.2405 0.2454 0.5190; 0.2336 0.5087 0.7417; 0.2586 0.7353 0.9820; 0.2670 0.7446 0.4950; 0.5142 0.0052 0.9951; 0.5099 0.0043 0.5008; 0.4840 0.2385 0.7465; 0.5006 0.5101 0.9966; 0.5106 0.7361 0.2591; 0.7344 0.0052 0.2469; 0.7322 0.0079 0.7474; 0.7643 0.2392 0.9947; 0.7585 0.2407 0.4960; 0.7328 0.5056 0.7551; 0.7628 0.7365 0.0013; 0.7716 0.7406 0.4997", "O": "0.1429 0.1670 0.1423; 0.1012 0.1480 0.3833; 0.1237 0.1385 0.6338; 0.1191 0.1487 0.8796; 0.0677 0.4123 0.1763; 0.1907 0.4119 0.4267; 0.0756 0.3978 0.6636; 0.1830 0.4056 0.9248; 0.1373 0.6486 0.1162; 0.1233 0.6553 0.3732; 0.1341 0.6450 0.6204; 0.1147 0.6367 0.8666; 0.1059 0.9039 0.1806; 0.1817 0.9238 0.4385; 0.0643 0.9062 0.6761; 0.1780 0.9005 0.9138; 0.3764 0.0901 0.1283; 0.3563 0.1632 0.3801; 0.3765 0.1080 0.6212; 0.3646 0.1044 0.8719; 0.3904 0.3890 0.1563; 0.3266 0.3473 0.6658; 0.4293 0.3376 0.9166; 0.3893 0.6609 0.1208; 0.3804 0.6140 0.3740; 0.3765 0.6098 0.6246; 0.3611 0.5961 0.8769; 0.4092 0.8713 0.3809; 0.3219 0.8504 0.6597; 0.4203 0.8475 0.9279; 0.6347 0.1414 0.1211; 0.6105 0.1238 0.3736; 0.6290 0.1451 0.6201; 0.6141 0.1410 0.8710; 0.6257 0.3759 0.3920; 0.5716 0.4031 0.6803; 0.6703 0.4055 0.9362; 0.6302 0.6080 0.1302; 0.6341 0.6431 0.3808; 0.6458 0.6414 0.6297; 0.6125 0.6419 0.8820; 0.5729 0.8961 0.1608; 0.6719 0.8948 0.4163; 0.5715 0.9123 0.6653; 0.6798 0.9049 0.9198; 0.8873 0.1049 0.1247; 0.8569 0.1090 0.3744; 0.8768 0.1098 0.6212; 0.8617 0.1101 0.8683; 0.8103 0.3336 0.1718; 0.9159 0.3531 0.4206; 0.8166 0.3434 0.6707; 0.9271 0.3456 0.9219; 0.8915 0.6118 0.1212; 0.8809 0.6115 0.3759; 0.8898 0.6041 0.6257; 0.8625 0.6035 0.8758; 0.8235 0.8415 0.1745; 0.9313 0.8465 0.4174; 0.8209 0.8457 0.6703; 0.9257 0.8320 0.9262"}}, "notes_on_the_results": {"doubts": ["The cell that is listed as tetragonal is so only on average. It has distorted with the cell's own period, and only 43% of the Hf and Zr that could have eight bonds keep them. An undistorted tetragonal phase would lie higher.", "In LDA, the Pbcn phase relaxed to a structure nearer to the tetragonal phase. It ended 0.33 Å rms from the pure tetragonal phase, with 3 atoms over 0.7 Å from its sites, and 47% of the way to the polar phase."]}, "run_times": ["one phase's search with PET-MAD, and its r²SCAN+rVV10 relaxations in our DFT code, 20 runs (93 atoms): 832 to 7,949 s each on 8 vCPUs (AMD EPYC, Intel Xeon).", "tighter r²SCAN+rVV10 relaxations of the phases in our DFT code, 14 runs (93 atoms): 80 to 127 s each on 8 vCPUs (Intel Xeon).", "r²SCAN+rVV10 single points in our DFT code, with a search for lower electronic states and Bader charges (93 atoms): 1,196 s on 16 vCPUs (Intel Xeon 6975P-C).", "the phases, bands and saddle relaxed again in r²SCAN, in our DFT code, with steps from PET-MAD (93 atoms): 1,383 s on 8 vCPUs (AMD EPYC).", "tighter r²SCAN relaxations of the phases in our DFT code (93 atoms): 236 s on 8 vCPUs (AMD EPYC).", "r²SCAN single points in our DFT code, with a search for lower electronic states (93 atoms): 334 s on 16 vCPUs (AMD EPYC).", "the phases, bands and saddle relaxed again in PBEsol, in our DFT code, with steps from PET-MAD (93 atoms): 1,555 s on 8 vCPUs (Intel Xeon).", "tighter PBEsol relaxations of the phases in our DFT code (93 atoms): 236 s on 8 vCPUs (AMD EPYC).", "PBEsol single points in our DFT code, with a search for lower electronic states (93 atoms): 196 s on 16 vCPUs (AMD EPYC 9755).", "the phases, bands and saddle relaxed again in LDA, in our DFT code, with steps from PET-MAD (93 atoms): 1,223 s on 8 vCPUs (AMD EPYC).", "tighter LDA relaxations of the phases in our DFT code (93 atoms): 141 s on 8 vCPUs (AMD EPYC).", "LDA single points in our DFT code, with a search for lower electronic states (93 atoms): 75 s on 16 vCPUs (Intel Xeon).", "HSE06 single points in our DFT code, with a search for lower electronic states (93 atoms): 76 s on one H100.", "r²SCAN+rVV10 single points in our DFT code, with a search for lower electronic states, 2 runs (93 atoms): 190 to 402 s each on 16 vCPUs (Intel Xeon, Intel Xeon 6975P-C)."]}